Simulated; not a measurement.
{"formula": "AgAmBr6", "space_group": "C2/m", "property": "relaxed structure and formation energy", "method": {"name": "r²SCAN+rVV10", "program": "dft", "known_error": "On compounds of Pa to Cm in our tests, with or without rVV10, it missed over 50 measured formation enthalpies by 0.07 to 0.08 eV per atom and 147 volumes by 2.2% on average."}, "notes": ["DFT took every step of the relaxation. No distortion of lower symmetry was looked for, except any that an order of spins or orbitals brings, so the crystal may be unstable against one.", "The values with spin–orbit coupling rest on a further run, with no atom moved and the spins started along c. All the others leave it out. With Pa to Cm we haven't tested the coupling's effect on the formation energy against measurement, and it can differ much between functionals and between programs.", "The hull is built from a list of measured and predicted phases of these elements, in the same method. Most of those were relaxed by a learned potential and then loosely by DFT, which in a few left the potential's cell as it was.", "In our tests the cohesive energies of 22 transition metals missed by 0.4 eV per atom on average, and a compound carries its elements' errors in proportion.", "In our tests the cohesive energies of Th to Cm missed by up to 1 eV per atom.", "The density takes Am's mass number as 243.", "A label such as Br1 counts that element's sites, in the structure's order.", "Our list of phases has no other structure of this formula, so none was compared.", "Nearly all the compounds of Am from which the hull is built are copies of like elements' compounds, so a missing competing phase is likelier than usual.", "A partly filled 5f shell has several states in r²SCAN, and a calculation can end in one that is up to 0.1 eV per atom above the lowest, with another gap and another ranking of the magnetic orders. In our tests against measurement, r²SCAN bound trivalent americium too weakly, by about 0.8 eV for each Am atom, and tetravalent by 0.4. So it can make americium divalent where it really isn't.", "The moments on americium are the spins alone, without the orbital moment. In trivalent americium, the usual kind, the orbital moment cancels the spin, so americium may really have no moment.", "Americium has no stable isotope, so this crystal is radioactive.", "r²SCAN+rVV10 can choose the wrong magnetic order, or give one to a crystal that really has none."], "caution": "Some of these results are doubtful; see the notes after them.", "structure": {"cell": {"a": 7.074, "b": 11.243, "c": 6.741, "beta": 111.13}, "sites": [["Ag", "2a", 0, 0, 0], ["Am", "2d", 0, 0.5, 0.5], ["Br", "4i", 0.2609, 0, 0.7363], ["Br", "8j", 0.2252, 0.1678, 0.2419]], "relaxed_in": "r²SCAN+rVV10", "before_relaxation": {"source": "a guess, made by putting other elements into another crystal's structure, with its cell estimated from like compounds, by learned potentials and a fit to DFT's volumes", "space_group": "C2/m", "cell": {"a": 6.962, "b": 12.29, "c": 6.975, "beta": 112.2}, "sites": [["Ag", "2a", 0, 0, 0], ["Am", "2d", 0, 0.5, 0.5], ["Br", "4i", 0.2676, 0, 0.7376], ["Br", "8j", 0.239, 0.1608, 0.2405]]}}, "values": {"formation_energy_eV_per_atom": -0.948, "energy_above_hull_meV_per_atom": 89, "cohesive_energy_eV_per_atom": 2.78, "band_gap_eV": 0.11, "gap_is_direct": false, "least_direct_gap_eV": 0.13, "density_g_per_cm3": 5.51, "volume_Å3_per_atom": 31.25, "magnetic_order": "antiferromagnetic", "kind_of_order_is_decided_in_this_method": true, "net_moment_μB_per_formula_unit": 0.0, "formation_energy_with_spin_orbit_eV_per_atom": -0.981, "band_gap_with_spin_orbit_eV": 0.11, "dimensions_of_bonding": 2, "is_polar": false, "nearest_neighbours_Å": {"Ag–Br": 2.62, "Am–Br": 2.71}, "neighbours": {"Ag": "6 Br (4 at 2.62 and 2 at 2.99 Å) [AgBr₆ octahedron, uneven bonds]", "Am": "6 Br (2 at 2.71 and 4 at 2.82 Å) [AmBr₆ octahedron, angles 84 to 96°]", "Br1": "1 Am at 2.71 Å and 1 Ag at 2.99 Å", "Br2": "1 Ag at 2.62 Å and 1 Am at 2.82 Å"}, "shortest_distances_of_other_pairs_Å": {"Ag–Am": 3.91}, "lowest_mixture_of_other_formulas": [{"formula": "AmBr3", "space_group": "Cmcm", "share_of_atoms": 0.5, "formation_energy_eV_per_atom": -1.842, "structure_is_by_analogy": true}, {"formula": "Ag3Br4", "space_group": "C2/m", "share_of_atoms": 0.292, "formation_energy_eV_per_atom": -0.397, "structure_is_by_analogy": true}, {"formula": "Br2", "share_of_atoms": 0.208}], "energy_above_that_mixture_meV_per_atom": 89}, "notes_on_the_results": {"notes": ["Through its 6 Br, Ag shares edges with 2 Am, and corners with 2 Am. Through its 6 Br, Am shares edges with 2 Ag, and corners with 2 Ag.", "The strongest bonds, judged by their lengths, form layers, and the shortest contact between those is Br–Br at 3.74 Å.", "The formation energy is relative to fcc Ag, double hcp Am (antiferromagnetic in r²SCAN+rVV10, unlike the real metal) and solid Br₂.", "The relaxed crystal is itself among the listed phases, one built by analogy with a form of AgPuBr₆.", "Its gap is called direct or indirect in the zone of the magnetic cell, which is 4 times as large as the crystal's primitive cell and folds its bands. r²SCAN puts the filled 5f levels of americium too high and the empty ones too low, so the real gap may be much wider than r²SCAN's, as it was by 1.5 to 2 eV in our tests of three dioxides.", "Spin–orbit coupling changes the gap by at most a third, and on average narrows the direct gaps by under a third of the least one, so the bands are taken not to be inverted by it. Its band edges weren't searched for again with spin–orbit coupling, so its gap with that may be too wide."]}, "run_times": {"relaxation_and_ground_state": ["r²SCAN+rVV10 single point (8 atoms, 36 k-points, spin-polarised): 84 s on 4 vCPUs (Intel Xeon).", "r²SCAN+rVV10 single point, 21 runs (spin-polarised, light settings): from 11 s (8 atoms, 120 k-points) to 2.7 min (32 atoms, 32 k-points) on 16 vCPUs, summing to 14 min.", "r²SCAN+rVV10 relaxation, 6 runs (spin-polarised): from 1.8 min (8 atoms, 160 k-points, 4 steps) to 8.6 min (32 atoms, 112 k-points, 3 steps) on 16 vCPUs (Intel Xeon), summing to 25 min.", "r²SCAN+rVV10 single point with band energies, 4 runs (32 atoms, spin-polarised): from 3.1 min (112 k-points, bands at 45 k-points) to 4.3 min (16 k-points, bands at 14 k-points) on 16 vCPUs, summing to 15 min.", "r²SCAN+rVV10+SOC single point with band energies (32 atoms, 16 k-points, bands at 14 k-points): 74 min on 16 vCPUs (Intel Xeon).", "Together these used 34 vCPU-hours."]}}